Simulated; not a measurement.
{"formula": "BiGa2SbO8", "space_group": "Cmmm", "property": "orbital make-up of the electronic states", "method": {"name": "r²SCAN, with Löwdin's projections of the states", "program": "our DFT code", "known_error": "In our tests on 61 crystals, our DFT code and VASP agreed within 0.05 eV on a centre and 1 point on a share nine times in ten, but another choice of orbitals often changes a share by 10 to 60% of itself, and typically moves a centre by 0.1 eV, or by 0.3 for an early metal's d and 0.7 for a metal's p."}, "notes": ["Our DFT code projects the states on free atoms' orbitals, made orthogonal by Löwdin's method, and our own script averages over energy, so counts and shares are approximate.", "A shell's centre is the mean energy of the middle 80% of its filled states, over all its element's atoms, and its marks are the means around their 10% and 90% points. Its count includes its share of the bonds, so a formally empty shell has one too.", "What a shell has below the lowest energy that is counted, as in the 2s bands of N, O and F, is left out, so its count can be short.", "Energies are from the valence-band top, and states are counted down to −12 eV, or −17 for Bi 6s, Ga 4s and Sb 5s. A shell may have gaps between its marks, so its centre is a mean and needn't be a level. Weight in a distant band can pull a mark far out, and the centre too.", "The shares of the highest filled and the lowest empty state are means over any states that are degenerate with them. Those within 0.3 eV can differ, since a flatter band nearby can outweigh that state.", "The rest of the states lies in shells that aren't named, such as most elements' outer s, or in no orbital, as between the atoms.", "These states are calculated without spin–orbit coupling, which would split Bi 6p and Sb 5p."], "values": {"filled_shells": {"Bi 6s": {"electrons_per_atom": 1.0, "centre_eV": -9.4, "lower_mark_eV": -10.3, "upper_mark_eV": -6.8}, "Bi 6p": {"electrons_per_atom": 1.1, "centre_eV": -4.52, "lower_mark_eV": -6.1, "upper_mark_eV": -2.5}, "Ga 4s": {"electrons_per_atom": 0.5, "centre_eV": -6.04, "lower_mark_eV": -8.1, "upper_mark_eV": -3.7}, "Ga 4p": {"electrons_per_atom": 0.7, "centre_eV": -3.85, "lower_mark_eV": -6.1, "upper_mark_eV": -2.1}, "Sb 5s": {"electrons_per_atom": 0.7, "centre_eV": -8.38, "lower_mark_eV": -10.0, "upper_mark_eV": -6.1}, "Sb 5p": {"electrons_per_atom": 1.1, "centre_eV": -4.88, "lower_mark_eV": -6.4, "upper_mark_eV": -2.9}, "O 2p": {"electrons_per_atom": 5.0, "centre_eV": -2.65, "lower_mark_eV": -6.2, "upper_mark_eV": -0.8}}, "shares_within_0.3_eV_of_the_valence_band_top_percent": {"O 2p": 98, "the rest": 1}, "shares_within_0.3_eV_of_the_conduction_band_bottom_percent": {"O 2p": 31, "Bi 6s": 24, "Ga 4s": 14, "Sb 5s": 9, "Ga 4p": 1, "the rest": 21}, "shares_of_the_highest_filled_state_percent": {"O 2p": 100}, "shares_of_the_lowest_empty_state_percent": {"Bi 6s": 26, "O 2p": 24, "Ga 4s": 16, "Sb 5s": 10, "the rest": 23}}, "structure": {"cell": {"a": 6.463, "b": 6.634, "c": 6.288}, "sites": [["Bi", "2a", 0, 0, 0], ["Ga", "4l", 0, 0.5, 0.2572], ["Sb", "2d", 0, 0, 0.5], ["O", "4g", 0.3171, 0, 0], ["O", "4h", 0.305, 0, 0.5], ["O", "8n", 0, 0.1999, 0.2624]], "relaxed_in": "r²SCAN", "starting_structure": "a calculated one from the Alexandria database"}, "ground_state": {"method": "r²SCAN", "program": "our DFT code", "energy_above_hull_meV_per_atom": 60, "magnetic_order": "none"}, "notes_on_the_results": {"notes": ["The remaining notes are on the crystal's structure and ground state.", "At its size, the gap in r²SCAN is typically 20 to 40% too narrow, by our tests, and can be under half the real one."]}, "run_times": {"this_property": ["Our DFT code, r²SCAN single point with density of states (12 atoms, 245 k-points, 1,296-point k-mesh for the density of states): 15 s on 16 vCPUs (AMD EPYC)."]}}